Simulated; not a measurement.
{"formula": "Ra2EuSbO6", "space_group": "Fm-3m", "property": "Mössbauer parameters", "of": {"nucleus": "151Eu"}, "method": {"name": "r²SCAN", "program": "dft", "known_error": "In our tests its isomer shifts missed 26 measured ones by 1.3 mm/s on average, of a range of 14."}, "notes": ["The parameters are for atoms at rest. Velocities are for the γ ray of 21.54 keV. The coupling is eQVzz, for the ground level's tabulated quadrupole moment Q of +903 mb (Stone, IAEA, INDC(NDS)-0833, 2021).", "The isomer shift is against EuF₃, from the density at the nucleus by a straight line that is fitted to the measured shifts of 26 sites. It spreads the shifts of Eu(II) about half as widely again as they are measured. For Eu(III) it has held only in oxides and a fluoride. Beside Cl and Br, r²SCAN left that ion partly divalent, and its shift 4 mm/s too low. We haven't compared this nucleus's calculated couplings with measured ones.", "Spin–orbit coupling is left out, which can move the gradients at and beside Eu and Sb. In our tests it moved some heavy elements' by next to nothing, and Bi's in Bi₂Se₃ by over half.", "The gradients are those of the magnetic state, whose order, uneven filling of the orbitals or slight distortion can give a site a gradient or an asymmetry that the structure's symmetry forbids.", "The line was fitted to shifts from −13.6 to +0.8 mm/s, so one outside that range may be further off.", "The remaining notes are on the crystal's structure and ground state.", "Nearly all the compounds of Ra from which the hull is built are copies of like elements' compounds, so a missing competing phase is likelier than usual.", "r²SCAN puts Eu's filled 4f levels too high, which narrows the gap of a compound of divalent Eu or closes it, and its volume can be 5% too small. It also binds trivalent Eu too weakly, by about 0.6 eV for each Eu atom beyond its usual error, in our test against measurement.", "Beside the open 4f shell of trivalent Ce, Eu or Yb, the gap in r²SCAN usually opens at the 4f levels, and was 4 to 8 times too narrow in our tests on five oxides.", "r²SCAN can choose the wrong magnetic order, or give one to a crystal that really has none."], "caution": "The crystal's structure or ground state is in some doubt; see the notes after the results.", "values": {"sites": {"Eu": {"isomer_shift_mm_per_s": 2.1, "quadrupole_coupling_mm_per_s": null}}}, "structure": {"cell": {"a": 8.598}, "sites": [["Ra", "8c", 0.25, 0.25, 0.25], ["Eu", "4a", 0, 0, 0], ["Sb", "4b", 0.5, 0.5, 0.5], ["O", "24e", 0.2668, 0, 0]], "relaxed_in": "r²SCAN", "starting_structure": "a guess, made by putting other elements into another crystal's structure, with its cell estimated from like compounds, by learned potentials and a fit to DFT's volumes"}, "ground_state": {"method": "r²SCAN", "program": "dft", "energy_above_hull_meV_per_atom": 0, "magnetic_order": "ferromagnetic"}, "notes_on_the_results": {"notes": ["At Eu the calculation gives a quadrupole coupling eQVzz of −0.94 mm/s, from Vzz = −0.75 along ⟨111⟩ and η = 0, with Vzz in 10²¹ V/m².", "No quadrupole coupling is given as a value, since the f shell isn't half full, and this calculation can't be relied on for which of its orbitals are filled.", "No hyperfine field is given, since in our tests at Eu and Gd its contact part was 3 to 8 times the whole measured field.", "The structure's symmetry would allow no gradient at Eu, but the calculated crystal lies slightly off that symmetry, by too little to be shown.", "The remaining notes are on the crystal's structure and ground state.", "Its Eu has a moment of about 6 μB, which marks it as trivalent, or nearly so. The real trivalent ion has no moment in its ground state, since its orbital moment, which is left out here, cancels its spin. r²SCAN also puts its one empty majority-spin 4f level at or just above the Fermi level, which closes any real gap or makes it far too narrow.", "A distortion to a lower symmetry strains the crystal by up to 0.3%, which is averaged out in the structure that is given."]}, "run_times": {"this_property": ["r²SCAN single point with electric field gradients (10 atoms, 6×6×6 k-mesh, spin-polarised): 42 s on 4 vCPUs (Intel Xeon)."]}}